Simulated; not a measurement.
{"formula": "Na3NbSe4", "space_group": "P-43m", "property": "effective masses", "method": {"name": "r²SCAN+rVV10 without spin–orbit coupling or phonons, as the bare bands' conductivity masses, averaged over each edge's carriers at 300 K", "program": "The DFT code and BoltzTraP2 26.3.1", "known_error": "We have no test on bands as narrow as its holes', whose masses depend strongly on the functional, and whose real carriers often hop as small polarons, while in our tests the electrons' masses of 12 semiconductors were 8% off HSE06's."}, "notes": ["The distance to the next band is the least at one k-point, among the states within 0.1 eV of the edge.", "The remaining notes are on the crystal's structure and ground state.", "The gap in r²SCAN+rVV10 is typically 20 to 30% too narrow, by our tests."], "values": {"electron_mass_mₑ": 2.9, "electron_density_of_states_mass_mₑ": 4.1, "effective_density_of_conduction_states_at_300_K_per_cm3": 2e+20, "conduction_bottom_at": "Γ", "distance_to_the_next_conduction_band_eV": 0.0, "hole_mass_mₑ": 4.4, "hole_density_of_states_mass_mₑ": 8.1, "effective_density_of_valence_states_at_300_K_per_cm3": 5.8e+20, "valence_top_at": "M", "distance_to_the_next_valence_band_eV": 0.0}, "structure": {"cell": {"a": 7.062}, "sites": [["Na", "3c", 0, 0.5, 0.5], ["Nb", "1b", 0.5, 0.5, 0.5], ["Se", "4e", 0.3028, 0.3028, 0.3028]], "relaxed_in": "r²SCAN+rVV10", "starting_structure": "a calculated one from the Open Quantum Materials Database"}, "ground_state": {"method": "r²SCAN+rVV10", "program": "dft", "energy_above_hull_meV_per_atom": 109, "magnetic_order": "none"}, "notes_on_the_results": {"notes": ["Two bands meet at the conduction bottom, to within 5 meV.", "The remaining notes are on the crystal's structure and ground state.", "The crystal lies 109 meV per atom above another structure of this formula, one built by analogy with a form of Na₃NbO₄, in space group C2/m."]}, "run_times": {"this_property": ["r²SCAN+rVV10 single point with band energies (8 atoms, 32 k-points, bands at 19 k-points): 23 s on 4 vCPUs (Intel Xeon).", "r²SCAN+rVV10 single point with band energies, 4 runs (8 atoms, 32 k-points): from 7 s (bands at 72 k-points) to 31 s (bands at 320 k-points) on 16 vCPUs, summing to 85 s.", "BoltzTraP2, band interpolation and Boltzmann transport (8 atoms, 5 bands, 157 irreducible k-points): 3 s on 4 vCPUs (Intel Xeon).", "Together these used 24 vCPU-minutes."]}}